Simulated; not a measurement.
{"formula": "BiScCl6", "space_group": "C2", "property": "effective masses", "method": {"name": "r²SCAN+rVV10 without spin–orbit coupling or phonons, as the bare bands' conductivity masses, averaged over each edge's carriers at 300 K", "program": "The DFT code and BoltzTraP2 26.3.1"}, "notes": ["The layers lie in the ab plane.", "A carrier's mass is the harmonic mean over directions.", "The distance to the next band is the least at one k-point, among the states within 0.1 eV of the edge.", "Spin–orbit coupling on its heavy atoms can change the masses markedly.", "Coordinates of k are in the reciprocal axes of the conventional cell.", "The remaining notes are on the crystal's structure and ground state.", "Without spin–orbit coupling, the gap in r²SCAN+rVV10 of a compound of Pb, Bi or Po can be far wider than the real one, as it is in PbTe and Bi₂Te₃.", "With spin–orbit coupling a gap in r²SCAN+rVV10 is usually too narrow, so it needn't be nearer the real one than the gap without."], "caution": "Some of these results are doubtful; see the notes after them.", "values": {"electron_mass_mₑ": 17, "electron_masses_by_direction_mₑ": {"at 2° from c": 12, "at 2° from the normal to the bc plane": 16, "along b": 36}, "electron_mass_within_layers_mₑ": 22, "electron_density_of_states_mass_mₑ": 22, "effective_density_of_conduction_states_at_300_K_per_cm3": 2.6e+21, "conduction_bottom_at": "near k = (0.45, 0.05, −0.42)", "distance_to_the_next_conduction_band_eV": 0.0, "hole_mass_mₑ": 2.9, "hole_masses_by_direction_mₑ": {"at 4° from the normal to the bc plane": 2.0, "at 4° from c": 3.8, "along b": 4.0}, "hole_mass_within_layers_mₑ": 2.7, "hole_density_of_states_mass_mₑ": 6.9, "effective_density_of_valence_states_at_300_K_per_cm3": 4.6e+20, "valence_top_at": "near k = (0.2, 0.36, 0.19)", "distance_to_the_next_valence_band_eV": 0.38}, "structure": {"cell": {"a": 6.673, "b": 11.583, "c": 6.275, "beta": 110.69}, "sites": [["Bi", "2a", 0, 0, 0], ["Sc", "2a", 0, 0.3319, 0], ["Cl", "4c", 0.2272, 0.3344, 0.759], ["Cl", "4c", 0.227, 0.1787, 0.2508], ["Cl", "4c", 0.2382, 0.4834, 0.2468]], "relaxed_in": "r²SCAN+rVV10", "starting_structure": "a calculated one from the Open Quantum Materials Database"}, "ground_state": {"method": "r²SCAN+rVV10", "program": "dft", "energy_above_hull_meV_per_atom": 15, "magnetic_order": "none"}, "notes_on_the_results": {"on_the_method": {"known_error": "We have no test on bands as narrow as its electrons', whose masses depend strongly on the functional, and whose real carriers often hop as small polarons."}}, "run_times": {"this_property": ["r²SCAN+rVV10 single point with band energies, 5 runs (8 atoms, 36 k-points): from 6 s (bands at 76 k-points) to 14 s (bands at 320 k-points) on 16 vCPUs (AMD EPYC), summing to 46 s.", "r²SCAN+rVV10 single point with band energies (8 atoms, 36 k-points, bands at 2 k-points): 6 s on 4 vCPUs (AMD EPYC).", "BoltzTraP2, band interpolation and Boltzmann transport (8 atoms, 6 bands, 459 irreducible k-points): 9 s on 4 vCPUs (Intel Xeon).", "Together these used 13 vCPU-minutes."]}}